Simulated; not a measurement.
{"formula": "KVO2(SO4)·H2O", "space_group": "P2_12_12_1", "property": "band gap", "method": {"name": "HSE06, without phonons or spin–orbit coupling, but for the values that name the coupling", "program": "dft", "known_error": "In our tests on 25 oxides of early transition metals to which it gave 2 to 4 eV, HSE06 missed the measured gap, mostly an edge of absorption, by 0.4 eV on average, and was usually too wide."}, "values": {"band_gap_eV": 3.08, "gap_type": "direct", "valence_top_at": "Γ", "conduction_bottom_at": "Γ", "least_direct_gap_eV": 3.08, "band_gap_with_spin_orbit_eV": 3.08}, "structure": {"cell": {"a": 4.628, "b": 10.798, "c": 11.481}, "sites": [["K", "4a", 0.2057, 0.0932, 0.0904], ["V", "4a", 0.1695, 0.298, 0.403], ["H", "4a", 0.1397, 0.054, 0.3455], ["H", "4a", 0.1939, 0.5741, 0.1543], ["S", "4a", 0.1401, 0.1656, 0.7996], ["O", "4a", 0.0115, 0.6145, 0.1712], ["O", "4a", 0.0366, 0.0466, 0.8454], ["O", "4a", 0.104, 0.7363, 0.7569], ["O", "4a", 0.1191, 0.801, 0.9859], ["O", "4a", 0.1393, 0.8638, 0.2086], ["O", "4a", 0.1937, 0.5686, 0.9242], ["O", "4a", 0.2559, 0.2442, 0.8912]], "relaxed_in": "r²SCAN", "starting_structure": "a calculated one from the Materials Project"}, "ground_state": {"method": "r²SCAN", "program": "dft", "energy_above_hull_meV_per_atom": 1, "band_gap_eV": 1.94, "magnetic_order": "none"}, "notes_on_the_results": {"notes": ["Spin–orbit coupling doesn't change the gap in r²SCAN on this structure, and so is taken not to change HSE06's."]}, "run_times": {"this_property": ["HSE06 single point with band energies (48 atoms, 20 k-points, bands at 8 k-points): 52 s on 32 vCPUs (AMD EPYC).", "r²SCAN+SOC single point with band energies (48 atoms, 20 k-points, with a search for the band edges over many further k-points): 3.0 min on 16 vCPUs (AMD EPYC).", "Together these used 75 vCPU-minutes.", "Of these, the runs added for a study of the band edges with spin–orbit coupling (methods run: r²SCAN+SOC) used 47 vCPU-minutes.", "A calculation may also rest on runs that weren't added for it."]}}